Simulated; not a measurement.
{"material": "amorphous SiO₂/largely crystalline HfO₂ with an oxide layer of 50% Mg and 50% Sr, at 10.9×10¹⁴ cations/cm²", "family": "thinner and thicker dipole layers between amorphous silica and largely crystalline hafnia", "design": {"dopant": "Mg", "codopant": "Sr", "share": 50, "cations": 12}, "added_cations_1e14_per_cm2": {"Mg": 5.44, "Sr": 5.44}, "method": "Learned potentials made this structure. NEP89 quenched the two films, and PET-MAD relaxed them, and then, with every mass set to 25 u, melted the middle of the stack at 5000 K, held it at 3200 K for 4.5 ps, cooled it to 1400 K in 9 ps and then to 100 K, and relaxed it. r²SCAN at 500 eV (PAW, Γ point, dipole correction) then relaxed it for up to 12 steps, towards 0.12 eV/Å. Atoms tagged 0 stayed where the potentials put them, and those tagged 2 moved as one body. The undoped stacks' and crystalline oxides' values were calculated beforehand in the DFT code, with the same PAW files. A threshold shift is the vacuum step of a blank, which is the same stack with a layer of HfO₂, less this stack's. The blank's layer has as many cations as this one. What HSE06 adds to the blank is taken from a blank with eight. No cell was tested for whether bonds still join the silica to the hafnia.", "check_against_measurements": "At this dose the method failed its check. With La, Al and Y, mean shifts from the blank were 0.37 V off, where predicting no shift gives 0.29, though the three came out in the measured order. From the stack with no layer, which wasn't the check's zero, they were 0.20 V off. The measured values were interpolated or scaled from other doses, and the other elements and quantities are unchecked at this one. Measured with Mg alone, in other stacks: −0.2 V (Ritzenthaler et al., ICICDT 2015) and −0.5 V (Sato et al., VLSI Symposium 2008), both at unknown doses. Measured with Sr alone, in other stacks: the most negative of five caps of unknown dose (Kirsch et al., Applied Physics Letters, 2008), whose shifts were 0.25 to 0.6 V in size (Sivasubramani et al., VLSI Symposium 2007).", "limits": "There is no silicon channel, gate metal or fixed charge, and the layer was put at the interface by hand. The potentials have no explicit long-range electrostatics. PET-MAD's energies favour large dipoles more than r²SCAN's do, so it probably exaggerates differences between layers. The slab's free faces can set its gap. The melt's height is fixed by an assumed volume for each oxide, which the added thickness mostly repeats.", "note": "This is one small glass. Its step scatters from glass to glass by 0.6 to 1.2 V, depending on the layer, so only the mean of many is a prediction. A state's shares are as the DFT code divides it among the atoms, and another division would give other shares.", "zero_of_the_shifts": "The blank only adds HfO₂ to HfO₂, which should shift nothing, yet its vacuum step lies 0.41 ± 0.05 V from that of the stack with no layer, for an unknown cause. So the zero of these shifts is unsure by about that much, and those from the blank were mostly more negative than the measured ones.", "threshold_shift_of_all_cells_V": {"mean": -1.234, "standard_error": 0.091, "cells": 128, "mean_from_the_stack_with_no_layer": -0.824}, "r2SCAN": {"vacuum_step_hafnia_less_silica_eV": -1.256, "slab_gap_eV": 4.144, "highest_filled_state_shares": {"Si": 0.03, "O": 0.95, "Hf": 0.0, "Mg": 0.0, "Sr": 0.02}, "lowest_empty_state_shares": {"Si": 0.0, "O": 0.4, "Hf": 0.6, "Mg": 0.0, "Sr": 0.0}, "threshold_shift_V": -0.972, "largest_force_left_eV_per_angstrom": 0.327, "dopants": {"Mg": {"effective_coordination_number": 3.97, "oxygen_bond_angstrom": 2.001, "share_of_its_oxygens_on_Si": 0.73, "share_of_its_oxygens_on_Hf": 0.32}, "Sr": {"effective_coordination_number": 5.12, "oxygen_bond_angstrom": 2.501, "share_of_its_oxygens_on_Si": 0.57, "share_of_its_oxygens_on_Hf": 0.39}}, "Si_O_Si_bridges": 40, "oxygens_on_one_Si": 16, "O_O_bonds": 0}, "structure_from_the_learned_potentials": {"cell_angstrom": [10.5, 10.5, 30.0], "elements": "Si O O O O O O Si O Si O O Si O Si Si O O O O O O O Si O Si Si Si O Si O O Si O Si O O O Si Si O O O O O O Si Si O O O O O O Si Si O O O O O Si Si O O O O Si O Si O Si O Hf Hf O Hf Hf Hf O O Hf Hf O O Hf Hf O Hf O O O O O O O Hf O Hf Hf O O O Hf O O O O O O Hf O O Hf O O O Hf O O O Hf O O O Hf O Hf O O O O O O O Hf Hf O Hf Hf O O O O Mg Sr O O O Sr Sr O O Mg O Mg O Sr O Mg Sr O O Sr Mg O O Mg", "tags": "000101010101000101100110101010011100000101101001111000110010110010111110122221212221221211212122211112212211221111111222222112211121212112212111111111111111111111111111", "positions_angstrom": [[4.192, 7.309, 6.462], [10.113, 2.678, 7.138], [5.676, 0.878, 5.34], [1.122, 1.44, 10.823], [7.445, 2.252, 6.845], [2.509, 7.024, 10.962], [2.158, 2.069, 6.616], [5.499, 9.934, 11.1], [2.629, 6.923, 6.234], [1.14, 0.807, 13.698], [1.363, 6.406, 8.563], [0.588, 5.252, 11.104], [7.486, 5.762, 8.796], [6.693, 7.176, 8.683], [5.198, 10.013, 6.159], [8.101, 0.354, 9.971], [8.448, 8.192, 6.595], [4.354, 7.493, 12.834], [8.802, 0.277, 11.454], [10.499, 6.681, 6.195], [5.989, 3.708, 5.472], [3.416, 2.721, 10.886], [0.143, 7.8, 10.448], [3.377, 1.341, 7.412], [8.498, 10.424, 14.238], [1.363, 6.176, 6.935], [6.37, 3.064, 13.345], [5.959, 2.256, 6.222], [4.091, 0.216, 11.531], [1.162, 3.162, 7.298], [6.44, 9.789, 7.18], [1.047, 5.708, 16.261], [1.072, 6.502, 10.2], [6.246, 4.164, 12.068], [8.837, 1.728, 7.443], [5.156, 6.067, 6.102], [8.263, 9.516, 8.998], [6.666, 4.734, 7.842], [5.213, 7.354, 9.3], [0.207, 4.324, 15.884], [4.788, 8.552, 5.556], [3.385, 5.079, 12.628], [4.922, 6.003, 10.07], [4.737, 2.256, 7.322], [6.494, 0.47, 10.347], [1.644, 3.34, 8.854], [6.424, 5.077, 6.248], [7.454, 5.258, 11.815], [7.772, 5.171, 10.244], [4.969, 2.228, 12.988], [10.249, 1.616, 13.247], [8.926, 6.031, 8.113], [8.643, 1.626, 9.05], [3.774, 10.405, 6.828], [3.718, 1.671, 12.162], [5.927, 7.771, 13.016], [4.245, 7.67, 8.06], [7.83, 5.786, 5.748], [5.026, 8.738, 10.156], [1.404, 4.589, 6.612], [6.934, 6.776, 12.155], [8.747, 0.909, 13.008], [8.938, 6.659, 6.602], [8.978, 0.225, 6.83], [2.498, 1.672, 13.239], [2.813, 1.052, 8.909], [6.443, 7.728, 14.525], [2.12, 2.189, 9.893], [1.173, 9.832, 13.067], [2.974, 6.631, 12.519], [6.194, 9.289, 12.413], [8.029, 9.513, 7.388], [5.961, 9.639, 18.985], [9.524, 1.543, 24.233], [4.276, 9.376, 23.132], [0.777, 7.937, 24.657], [6.024, 1.541, 24.234], [0.675, 3.064, 19.149], [9.524, 6.792, 24.232], [8.03, 8.419, 17.008], [2.526, 8.259, 22.84], [7.773, 9.379, 23.136], [2.525, 6.789, 24.229], [4.185, 4.317, 20.968], [0.771, 5.496, 24.599], [0.775, 4.125, 23.131], [9.442, 0.622, 20.43], [7.77, 5.499, 24.606], [0.714, 8.332, 19.405], [2.492, 4.57, 18.795], [7.776, 2.691, 24.659], [7.768, 4.77, 20.93], [6.025, 3.011, 22.844], [1.284, 0.581, 15.328], [7.776, 7.94, 24.66], [4.274, 7.937, 24.658], [7.773, 4.129, 23.134], [2.278, 1.815, 18.765], [7.762, 8.491, 18.989], [6.045, 0.441, 20.552], [9.783, 4.503, 18.943], [2.525, 3.009, 22.839], [4.272, 2.688, 24.658], [4.241, 8.41, 19.266], [7.77, 0.25, 24.608], [9.513, 0.29, 22.649], [2.528, 9.618, 19.085], [4.147, 7.815, 17.356], [0.777, 2.687, 24.657], [2.52, 0.285, 22.647], [2.553, 5.689, 20.598], [0.667, 3.952, 14.383], [4.354, 6.855, 20.618], [2.496, 0.546, 20.468], [4.242, 9.715, 21.025], [9.324, 7.192, 19.334], [6.492, 6.935, 19.151], [0.775, 9.375, 23.131], [9.523, 8.264, 22.844], [6.02, 0.288, 22.648], [0.771, 0.246, 24.601], [4.274, 4.126, 23.131], [2.521, 5.535, 22.646], [7.63, 1.6, 20.245], [3.94, 5.314, 16.467], [6.025, 6.789, 24.233], [6.019, 5.538, 22.646], [5.892, 5.442, 20.428], [0.798, 6.858, 20.866], [9.195, 4.853, 16.235], [4.275, 0.246, 24.604], [2.448, 7.125, 19.152], [6.026, 8.262, 22.844], [4.471, 1.632, 20.009], [9.512, 5.539, 22.647], [4.035, 3.142, 18.638], [9.659, 5.616, 20.547], [9.524, 3.013, 22.844], [2.525, 1.54, 24.231], [2.609, 6.423, 17.267], [4.274, 5.495, 24.602], [5.765, 4.228, 18.763], [7.775, 9.554, 20.944], [0.854, 4.318, 20.966], [9.892, 6.882, 16.531], [3.55, 3.818, 14.747], [9.725, 1.734, 18.635], [0.841, 8.117, 17.32], [8.744, 4.926, 12.671], [1.761, 9.554, 10.641], [7.962, 3.341, 18.071], [7.641, 2.113, 13.002], [0.77, 3.13, 16.898], [7.992, 8.732, 15.03], [9.815, 8.021, 14.907], [10.488, 3.992, 12.568], [6.159, 3.769, 14.727], [9.867, 10.324, 16.718], [9.571, 9.686, 19.004], [1.161, 8.552, 14.587], [6.032, 6.344, 16.53], [0.706, 1.681, 20.728], [3.918, 2.446, 16.839], [9.848, 7.151, 12.61], [2.144, 1.682, 16.764], [1.831, 7.097, 13.547], [0.792, 9.672, 20.987], [4.438, 4.54, 11.112]]}, "structure_after_r2SCAN": {"cell_angstrom": [10.5, 10.5, 30.0], "elements": "Si O O O O O O Si O Si O O Si O Si Si O O O O O O O Si O Si Si Si O Si O O Si O Si O O O Si Si O O O O O O Si Si O O O O O O Si Si O O O O O Si Si O O O O Si O Si O Si O Hf Hf O Hf Hf Hf O O Hf Hf O O Hf Hf O Hf O O O O O O O Hf O Hf Hf O O O Hf O O O O O O Hf O O Hf O O O Hf O O O Hf O O O Hf O Hf O O O O O O O Hf Hf O Hf Hf O O O O Mg Sr O O O Sr Sr O O Mg O Mg O Sr O Mg Sr O O Sr Mg O O Mg", "tags": "000101010101000101100110101010011100000101101001111000110010110010111110122221212221221211212122211112212211221111111222222112211121212112212111111111111111111111111111", "positions_angstrom": [[4.192, 7.309, 6.462], [10.113, 2.678, 7.138], [5.676, 0.878, 5.34], [1.076, 1.557, 10.81], [7.445, 2.252, 6.845], [2.374, 7.146, 11.029], [2.158, 2.069, 6.616], [5.529, 9.961, 11.049], [2.629, 6.923, 6.234], [1.099, 0.923, 13.549], [1.363, 6.406, 8.563], [0.76, 5.046, 10.962], [7.486, 5.762, 8.796], [6.693, 7.176, 8.683], [5.198, 10.013, 6.159], [8.078, 0.365, 9.93], [8.448, 8.192, 6.595], [4.447, 7.625, 12.614], [8.879, 0.285, 11.352], [10.499, 6.681, 6.195], [5.989, 3.708, 5.472], [3.46, 2.738, 10.866], [-0.05, 7.559, 10.535], [3.377, 1.341, 7.412], [8.465, 10.654, 14.102], [1.363, 6.176, 6.935], [6.415, 3.083, 13.362], [5.959, 2.256, 6.222], [4.178, 0.257, 11.574], [1.162, 3.162, 7.298], [6.44, 9.789, 7.18], [0.945, 6.016, 15.932], [1.041, 6.425, 10.197], [6.185, 4.299, 12.215], [8.837, 1.728, 7.443], [5.156, 6.067, 6.102], [8.263, 9.516, 8.998], [6.666, 4.734, 7.842], [5.213, 7.354, 9.3], [0.159, 4.615, 15.496], [4.788, 8.552, 5.556], [3.39, 5.253, 12.623], [4.869, 6.028, 10.073], [4.737, 2.256, 7.322], [6.492, 0.528, 10.29], [1.644, 3.34, 8.854], [6.424, 5.077, 6.248], [7.476, 5.234, 11.758], [7.681, 5.026, 10.183], [4.924, 2.364, 13.066], [10.223, 1.796, 13.092], [8.926, 6.031, 8.113], [8.643, 1.626, 9.05], [3.774, 10.405, 6.828], [3.778, 1.709, 12.154], [6.023, 7.783, 12.824], [4.245, 7.67, 8.06], [7.83, 5.786, 5.748], [5.073, 8.774, 10.1], [1.404, 4.589, 6.612], [7.034, 6.784, 12.004], [8.739, 1.036, 12.824], [8.938, 6.659, 6.602], [8.978, 0.225, 6.83], [2.478, 1.745, 13.132], [2.813, 1.052, 8.909], [6.473, 7.711, 14.339], [2.151, 2.212, 9.886], [1.047, 9.939, 12.981], [3.028, 6.82, 12.529], [6.348, 9.317, 12.293], [8.029, 9.513, 7.388], [5.814, 10.054, 18.482], [9.368, 2.075, 23.692], [4.12, 9.908, 22.591], [0.621, 8.469, 24.115], [5.869, 2.073, 23.692], [0.482, 3.53, 18.657], [9.368, 7.324, 23.691], [7.812, 8.972, 16.594], [2.37, 8.792, 22.298], [7.618, 9.911, 22.594], [2.369, 7.321, 23.688], [4.016, 4.843, 20.431], [0.616, 6.028, 24.057], [0.619, 4.658, 22.589], [9.269, 1.098, 19.908], [7.614, 6.031, 24.064], [0.578, 8.818, 18.814], [2.299, 5.122, 18.32], [7.62, 3.223, 24.118], [7.638, 5.235, 20.476], [5.869, 3.544, 22.302], [1.203, 0.771, 15.168], [7.62, 8.472, 24.118], [4.118, 8.469, 24.117], [7.617, 4.661, 22.592], [2.202, 2.443, 18.47], [7.635, 8.945, 18.518], [5.882, 0.931, 20.007], [9.5, 4.865, 18.426], [2.369, 3.541, 22.297], [4.117, 3.22, 24.116], [4.06, 8.942, 18.678], [7.614, 0.782, 24.066], [9.357, 0.822, 22.107], [2.41, 10.269, 18.372], [4.121, 8.082, 16.859], [0.621, 3.22, 24.116], [2.364, 0.817, 22.106], [2.406, 6.238, 20.07], [0.651, 4.323, 13.978], [4.248, 7.355, 19.985], [2.346, 1.049, 19.974], [4.036, 10.205, 20.466], [9.296, 7.57, 18.546], [6.55, 7.294, 18.719], [0.619, 9.908, 22.59], [9.368, 8.796, 22.303], [5.864, 0.82, 22.106], [0.616, 0.778, 24.059], [4.119, 4.658, 22.589], [2.365, 6.067, 22.105], [7.481, 2.042, 19.633], [3.89, 5.367, 16.318], [5.869, 7.321, 23.691], [5.863, 6.07, 22.105], [5.785, 5.874, 19.927], [0.611, 7.368, 20.284], [9.137, 5.112, 15.757], [4.119, 0.778, 24.062], [2.31, 7.679, 18.601], [5.87, 8.794, 22.303], [4.413, 2.16, 19.494], [9.356, 6.071, 22.106], [3.919, 3.694, 18.077], [9.484, 6.072, 19.963], [9.368, 3.545, 22.303], [2.369, 2.072, 23.689], [2.577, 6.712, 16.819], [4.118, 6.027, 24.061], [5.726, 4.659, 18.276], [7.636, 10.039, 20.435], [0.669, 4.845, 20.421], [9.775, 7.159, 16.357], [3.183, 3.907, 14.563], [9.617, 2.125, 18.074], [0.772, 8.599, 16.728], [8.778, 4.75, 12.5], [1.272, 9.549, 10.628], [7.752, 3.584, 17.25], [7.571, 2.148, 12.675], [0.803, 3.432, 16.451], [7.939, 8.897, 14.66], [9.676, 8.107, 14.633], [10.479, 3.72, 12.213], [6.54, 3.527, 14.865], [9.575, 10.841, 16.291], [9.426, 10.104, 18.546], [1.03, 8.779, 14.642], [5.997, 6.555, 16.333], [0.491, 2.174, 20.241], [3.851, 2.59, 16.5], [10.178, 6.668, 12.871], [2.161, 1.644, 16.662], [2.062, 7.341, 13.717], [0.745, 10.149, 20.416], [4.418, 4.597, 11.154]]}, "run_times": ["melt and quench of 2 cells with the learned potential PET-MAD, 64 runs (168 atoms): 3,238 to 5,884 s each on 4 vCPUs (AMD EPYC, Intel Xeon).", "r²SCAN relaxation, 128 runs (168 atoms): 125 to 979 s each on 16 vCPUs (AMD EPYC, Intel Xeon).", "HSE06 single point, 4 runs (168 atoms): 448 to 914 s each on 16 vCPUs (AMD EPYC, Intel Xeon)."]}